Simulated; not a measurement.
{"formula": "FeTe2", "space_group": "Pa-3", "property": "relaxed structure and formation energy", "method": {"name": "r²SCAN", "program": "dft", "known_error": "On magnetic metals in our tests, it missed measured formation enthalpies by 0.08 eV per atom and volumes by 2% on average. Its competing phases and elements may have used any of our builds. Put on one zero, their energies agreed within 0.13 meV per atom in nine of ten, but about one magnetic run in fifty ended in another state."}, "notes": ["A learned potential took the relaxation's first steps, and DFT finished it. No distortion of lower symmetry was looked for, except any that an order of spins or orbitals brings, so the crystal may be unstable against one.", "The values with spin–orbit coupling rest on a further run, with no atom moved and the spins started along c. All the others leave it out.", "The hull is built from a list of measured and predicted phases of these elements, in the same method. Most of those were relaxed by a learned potential and then loosely by DFT, which in a few left the potential's cell as it was.", "In our tests the cohesive energies of 22 transition metals missed by 0.4 eV per atom on average, and a compound carries its elements' errors in proportion.", "The states at the Fermi level are averaged over about 0.1 eV.", "The formation energy is relative to ferromagnetic bcc Fe and trigonal Te.", "r²SCAN can give a metal moments that are too large, or that the real one lacks, and can choose the wrong order."], "values": {"formation_energy_eV_per_atom": -0.042, "energy_above_hull_meV_per_atom": 47, "cohesive_energy_eV_per_atom": 3.11, "band_gap_eV": 0.0, "states_at_fermi_level_per_eV_per_atom": 0.46, "unenhanced_sommerfeld_coefficient_mJ_per_K2_per_mol_of_atoms": 1.09, "density_g_per_cm3": 6.97, "volume_Å3_per_atom": 24.7, "magnetic_order": "antiferromagnetic", "kind_of_order_is_decided_in_this_method": true, "net_moment_μB_per_formula_unit": 0.0, "formation_energy_with_spin_orbit_eV_per_atom": -0.036, "band_gap_with_spin_orbit_eV": 0.0, "states_at_fermi_level_with_spin_orbit_per_eV_per_atom": 0.45, "dimensions_of_bonding": 3, "is_polar": false, "nearest_neighbours_Å": {"Fe–Te": 2.77}, "neighbours": {"Fe": "6 Te at 2.77 Å [FeTe₆ octahedron, angles 85 to 95°]", "Te": "3 Fe at 2.77 Å and 1 Te at 2.83 Å"}, "lowest_mixture_of_other_formulas": [{"formula": "FeTe", "space_group": "Cmme", "share_of_atoms": 0.667, "formation_energy_eV_per_atom": -0.134, "structure_is_from": "the Materials Project"}, {"formula": "Te", "share_of_atoms": 0.333}], "energy_above_that_mixture_meV_per_atom": 47}, "measured": ["Measured on FeTe2 (Pnnm): band gap 0.92 eV (thermal gap).", "Measured on FeTe2 (marcasite, Pnnm): band gap 0.92 eV (polycrystal, thermal gap, from data above 600 K).", "Measured on FeTe2 (Pnnm): cohesive energy 3.02 eV per atom (atomization enthalpy at 298 K, from formation enthalpy).", "Measured on FeTe2 (frohbergite, Pnnm): density 8.094 g/cm³ (X-ray).", "Measured on FeTe2 (Pnnm): density 8.094 g/cm³ (300 K).", "Measured on FeTe2 (Pnnm): formation enthalpy -17.2 kcal/mol (298 K).", "Measured on FeTe2 (ε, Pnnm): formation enthalpy -17.3 kcal/mol, or -0.25 eV/atom (298 K).", "Measured on FeTe2 (Pnnm): volume 21.44 Å³/atom (diffraction)."], "structure": {"cell": {"a": 6.667}, "sites": [["Fe", "4a", 0, 0, 0], ["Te", "8c", 0.3775, 0.3775, 0.3775]], "relaxed_in": "r²SCAN", "before_relaxation": {"source": "a calculated one from the Materials Project", "space_group": "Pa-3", "cell": {"a": 6.271}, "sites": [["Fe", "4a", 0, 0, 0], ["Te", "8c", 0.3681, 0.3681, 0.3681]]}}, "notes_on_the_results": {"notes": ["Through its 6 Te, Fe shares corners with 12 Fe (Fe–Te–Fe 117°).", "Another structure of this formula, one from the Materials Project in space group Pnnm, lies 23 meV per atom below the crystal. That structure has a formation energy of −0.065 eV per atom and 21.2 Å³ per atom, and is listed with 6 atoms in its primitive cell. On its own mesh of k-points, that structure's gap is 0.6 eV in r²SCAN (a full calculation, which looks between those k-points, may find it up to 1 eV narrower, or closed). The Materials Project or the COD lists a sample in that space group.", "In its magnetic order, a distortion strains the crystal by up to 0.4% and shifts atoms by up to 0.03 Å, which is averaged out in the structure that is given. Before that averaging, Fe has 6 Te (2 at 2.75, 2 at 2.77 and 2 at 2.79 Å)."]}, "run_times": {"relaxation_and_ground_state": ["r²SCAN single point, 9 runs (12 atoms): from 11 s (128 k-points, light settings) to 25 s (128 k-points, spin-polarised, light settings) on 4 vCPUs (AMD EPYC), summing to 2.9 min.", "r²SCAN single point, 11 runs (spin-polarised): from 11 s (12 atoms, 108 k-points, light settings) to 42 s (24 atoms, 64 k-points, light settings) on 16 vCPUs (AMD EPYC), summing to 4.1 min.", "r²SCAN relaxation, 7 runs (12 atoms, spin-polarised): from 10 s (250 k-points, 2 steps) to 50 s (128 k-points, 9 steps) on 16 vCPUs (AMD EPYC), summing to 2.4 min.", "r²SCAN single point (12 atoms, 108 k-points, spin-polarised, light settings): 39 s on 4 vCPUs (AMD EPYC).", "r²SCAN single point (24 atoms, 4×4×4 k-mesh, spin-polarised, light settings): 19 s on 16 vCPUs (AMD EPYC).", "r²SCAN single point with band energies (12 atoms, 288 k-points, bands at 236 k-points, spin-polarised): 81 s on 16 vCPUs (AMD EPYC).", "r²SCAN single point with density of states (12 atoms, 54 k-points, 432-point k-mesh for the density of states, spin-polarised): 22 s on 16 vCPUs (AMD EPYC).", "r²SCAN+SOC single point with density of states (12 atoms, 54 k-points, 432-point k-mesh for the density of states): 5.2 min on 16 vCPUs (AMD EPYC).", "Together these used 3.9 vCPU-hours."]}}